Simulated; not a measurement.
{"material": "amorphous Sn₇₁Ga₂₉ oxide", "family": "amorphous oxide semiconductors", "design": {"base": "Sn", "second": "Ga", "second_percent": 29, "third": null, "third_percent": 0, "fourth": null, "fourth_percent": 0}, "nominal_atomic_percent": {"Ga": 10.16, "O": 64.97, "Sn": 24.87}, "method": "One cell of this glass, which learned potentials quenched from the melt and DFT then relaxed. One cell's values scatter about the glass's. Springs kept the hot anions from pairing. So fast a quench leaves more disorder than a real glass has, and the composition may really crystallise or unmix. VASP then calculated the cells in r²SCAN+rVV10 at one k-point, without spin. A cell counts as relaxed if no force is over 0.15 eV/Å. A learned potential proposes how the ions follow a strain or a field, and directions in which it slides are pinned. That can leave one cell's modulus a fifth too high. The moduli are Voigt's averages, an upper bound. Neighbours are counted within 1.32 times the cation's usual distance to its three nearest anions, and their means are over the cations. The mean bond length averages each kind of bond's median. The formation energy is from the elements' crystals and molecules, whose runs had their own cutoff and k-meshes, with no correction. The electrons' responses are plain r²SCAN's. The spectrum is of independent electrons on a finer mesh, with the empty bands raised by HSE06's shift. Tauc's line is fitted where α is 30,000 to 200,000 per cm, and no gap is given where it ends well below the cells' lowest transitions. The index is at 633 nm, from ε∞ in a finite field, with that spectrum's dispersion.", "check_against_measurements": {"summary": "Against measurements on dense films and bulk glasses of oxides and oxynitrides, this method's mean error, and its root-mean-square error in a change, were: density 1% low and 5% (45 cases); Young's modulus 18% low and 21% (29 cases); index 1% high and 3% (34 cases); dielectric constant κ 3% low and 37% (76 cases); Tauc gap 13% low and 23% (31 cases, and 1 with no value). Over amorphous materials of all sorts, they were 1% high and 2% for 50 bond lengths, and 1% high and 13% for 53 coordination numbers. No formation energy or thermal conductivity was compared.", "properties": {"density": {"bar": "met", "least_change_taken_as_resolved": "12%"}, "Young's modulus": {"bar": "missed, with an error in a change of 21% (23% among films), against a bar of 11% and 64% for predicting no change", "least_change_taken_as_resolved": "26%"}, "refractive index": {"bar": "missed, with an error in a change of 4.1% among films, against a bar of 3.5% and 19% for predicting no change", "least_change_taken_as_resolved": "7%"}, "dielectric constant κ": {"bar": "missed, with an error in a change of 37% (45% among films), against a bar of 15% and 90% for predicting no change", "least_change_taken_as_resolved": "57%"}, "mean bond length": {"bar": "missed, with an error in a change of 2.7% among films, against a bar of 2% and 22% for predicting no change", "least_change_taken_as_resolved": "4%"}, "mean coordination number": {"bar": "missed, with an error in a change of 13% (15% among films), against a bar of 10% and 69% for predicting no change", "least_change_taken_as_resolved": "17%"}}}, "atoms_in_the_cell": {"Ga": 10, "O": 65, "Sn": 25}, "density_g_per_cm3": 6.193, "youngs_modulus_gpa": 119.506, "mean_coordination": 5.571, "mean_bond_length_angstrom": 2.029, "formation_energy_ev_per_atom": -1.799, "bulk_modulus_gpa": 125.425, "shear_modulus_gpa": 44.552, "failures": [], "structure_from_the_learned_potential": {"cubic_cell_side_angstrom": 10.825, "positions_angstrom": {"Ga": [[5.427, 5.357, 9.908], [8.197, 1.301, 8.594], [0.031, 10.35, 9.673], [9.154, 4.328, 5.782], [8.669, 4.717, 9.259], [10.257, 9.677, 4.523], [8.399, 0.967, 5.425], [5.192, 2.944, 8.303], [4.879, 7.402, 3.003], [7.046, 9.854, 3.502]], "O": [[10.1, 9.473, 0.276], [8.798, 8.748, 3.836], [8.195, 0.115, 7.026], [6.562, 1.894, 8.182], [1.572, 7.109, 6.838], [4.581, 0.077, 6.05], [8.77, 8.625, 8.985], [0.114, 3.95, 6.462], [6.06, 8.98, 0.066], [7.982, 0.506, 10.298], [1.321, 2.033, 2.847], [2.012, 0.001, 8.126], [2.879, 5.112, 6.111], [8.668, 7.462, 0.602], [5.855, 1.486, 1.216], [9.975, 0.661, 4.542], [9.954, 3.503, 4.07], [10.345, 5.634, 9.489], [8.081, 2.732, 5.739], [2.358, 5.126, 8.753], [5.655, 5.203, 1.039], [3.967, 10.404, 10.202], [1.375, 7.123, 3.789], [4.976, 3.531, 10.07], [7.219, 5.838, 9.803], [3.298, 7.768, 2.015], [4.887, 3.108, 3.17], [6.784, 9.336, 5.277], [3.97, 5.704, 3.356], [1.918, 9.915, 5.423], [0.523, 9.63, 3.005], [3.408, 1.744, 0.727], [1.693, 4.464, 3.949], [2.838, 2.373, 5.095], [0.88, 1.51, 6.409], [7.908, 10.262, 1.864], [10.225, 9.032, 6.297], [8.624, 4.217, 0.375], [7.466, 5.02, 4.758], [10.153, 0.722, 8.556], [9.939, 6.013, 5.215], [5.373, 9.566, 2.698], [3.58, 2.046, 8.069], [1.266, 0.314, 10.794], [9.196, 2.97, 8.779], [5.436, 3.773, 5.643], [5.213, 4.817, 7.995], [9.851, 1.714, 1.488], [8.948, 5.673, 2.569], [0.707, 8.704, 9.054], [0.583, 4.514, 1.411], [5.048, 6.875, 6.47], [1.29, 2.812, 9.601], [2.794, 10.529, 2.331], [6.18, 9.063, 7.851], [8.214, 4.883, 7.392], [7.125, 0.928, 4.035], [7.712, 3.083, 2.459], [4.398, 6.871, 9.487], [3.5, 8.584, 7.693], [7.758, 7.178, 6.148], [3.029, 4.681, 0.872], [6.702, 7.08, 2.829], [4.033, 8.253, 4.523], [1.233, 6.767, 0.425]], "Sn": [[10.408, 7.504, 10.31], [2.176, 5.972, 2.226], [7.855, 1.358, 1.352], [3.421, 6.339, 7.657], [1.327, 9.046, 7.18], [1.073, 5.812, 5.396], [8.351, 6.825, 4.154], [7.548, 5.861, 1.109], [0.139, 2.524, 7.989], [4.862, 8.811, 9.323], [6.511, 5.502, 6.557], [9.711, 3.773, 2.089], [2.413, 8.943, 3.542], [5.009, 8.98, 6.129], [4.542, 10.752, 1.327], [8.15, 8.928, 7.065], [8.023, 9.321, 0.013], [1.355, 4.822, 10.373], [4.607, 3.346, 1.184], [2.885, 0.886, 6.447], [3.724, 4.12, 4.581], [0.777, 0.477, 1.885], [0.775, 2.54, 4.644], [2.731, 1.23, 9.728], [6.706, 2.996, 4.22]]}}, "structure_relaxed_by_dft": {"cubic_cell_side_angstrom": 10.805, "positions_angstrom": {"Ga": [[5.409, 5.36, 9.903], [8.182, 1.302, 8.565], [0.046, 10.335, 9.627], [9.147, 4.324, 5.783], [8.651, 4.728, 9.246], [10.259, 9.65, 4.527], [8.397, 0.956, 5.407], [5.178, 2.949, 8.264], [4.871, 7.392, 2.991], [7.034, 9.828, 3.491]], "O": [[10.1, 9.492, 0.295], [8.784, 8.736, 3.833], [8.183, 0.102, 7.006], [6.545, 1.887, 8.122], [1.569, 7.078, 6.836], [4.556, 0.077, 6.036], [8.766, 8.628, 8.98], [0.127, 3.982, 6.477], [6.062, 8.93, 0.063], [7.945, 0.513, 10.268], [1.313, 1.991, 2.807], [1.993, 10.804, 8.113], [2.884, 5.083, 6.108], [8.672, 7.46, 0.618], [5.839, 1.486, 1.218], [9.98, 0.666, 4.513], [9.94, 3.491, 4.065], [10.331, 5.64, 9.475], [8.087, 2.725, 5.74], [2.376, 5.1, 8.752], [5.649, 5.2, 1.055], [3.972, 10.397, 10.182], [1.373, 7.093, 3.802], [4.997, 3.514, 10.053], [7.203, 5.864, 9.791], [3.283, 7.742, 2.001], [4.887, 3.1, 3.17], [6.769, 9.318, 5.268], [3.972, 5.688, 3.363], [1.885, 9.889, 5.398], [0.507, 9.572, 2.98], [3.399, 1.759, 0.731], [1.69, 4.436, 3.934], [2.837, 2.336, 5.051], [0.867, 1.524, 6.392], [7.905, 10.257, 1.86], [10.209, 9.005, 6.303], [8.592, 4.21, 0.37], [7.427, 5.013, 4.736], [10.129, 0.734, 8.527], [9.92, 6.008, 5.198], [5.36, 9.545, 2.681], [3.559, 2.053, 8.041], [1.275, 0.319, 10.758], [9.173, 2.979, 8.759], [5.423, 3.741, 5.661], [5.198, 4.831, 7.985], [9.825, 1.709, 1.473], [8.945, 5.669, 2.566], [0.719, 8.671, 9.045], [0.581, 4.496, 1.411], [5.031, 6.861, 6.441], [1.287, 2.814, 9.588], [2.774, 10.498, 2.321], [6.17, 9.033, 7.846], [8.185, 4.885, 7.384], [7.103, 0.931, 4.033], [7.691, 3.088, 2.462], [4.37, 6.867, 9.48], [3.489, 8.576, 7.68], [7.74, 7.16, 6.141], [3.03, 4.673, 0.875], [6.701, 7.083, 2.82], [4.022, 8.248, 4.511], [1.235, 6.762, 0.444]], "Sn": [[10.403, 7.504, 10.311], [2.17, 5.947, 2.237], [7.834, 1.369, 1.335], [3.42, 6.316, 7.643], [1.331, 9.015, 7.17], [1.069, 5.774, 5.401], [8.341, 6.815, 4.146], [7.537, 5.866, 1.114], [0.138, 2.538, 7.976], [4.847, 8.797, 9.314], [6.493, 5.497, 6.541], [9.687, 3.769, 2.086], [2.401, 8.915, 3.529], [4.999, 8.966, 6.118], [4.514, 10.75, 1.339], [8.138, 8.902, 7.059], [8.014, 9.313, 0.02], [1.355, 4.817, 10.361], [4.607, 3.348, 1.186], [2.861, 0.883, 6.433], [3.721, 4.096, 4.577], [0.728, 0.435, 1.853], [0.774, 2.504, 4.599], [2.733, 1.243, 9.713], [6.701, 2.986, 4.226]]}}, "run_times": ["melt and quench on the learned potential PET-MAD-S 1.6 (with VASP's single points, to correct its pressure), 6 runs (97 to 100 atoms): 2,766 to 9,257 s each on 16 vCPUs (AMD EPYC).", "r²SCAN+rVV10 relaxation in VASP, 6 runs (97 to 100 atoms): 609 to 2,464 s each on 16 vCPUs (AMD EPYC, Intel Xeon).", "r²SCAN response to a field in VASP, 4 runs (97 to 100 atoms): 1,488 to 2,736 s each on 16 vCPUs (AMD EPYC, Intel Xeon).", "r²SCAN+rVV10 force constants in VASP, 4 runs (97 to 100 atoms): 1,163 to 1,864 s each on 16 vCPUs (AMD EPYC, Intel Xeon).", "r²SCAN+rVV10 elastic constants in VASP, 6 runs (97 to 100 atoms): 1,850 to 2,956 s each on 16 vCPUs (AMD EPYC, Intel Xeon).", "HSE06 levels in VASP, 4 runs (97 to 100 atoms): 243 to 494 s each on 16 vCPUs (AMD EPYC).", "r²SCAN optical spectrum in VASP, 4 runs (97 to 100 atoms): 1,423 to 2,090 s each on 16 vCPUs (AMD EPYC)."]}